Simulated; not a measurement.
{"series": "Core levels of the products of the adsorption of SiF4 on the metals, nitrides and oxides that meet in selective deposition", "what_changes": "the surface", "about": "These values are gathered from the members' own records, and the series may have further members that aren't given here. A pair of members is compared in the methods that have both. The methods disagree on it if two put it in opposite orders, each by more than any stated margin, and it's otherwise too close to tell if one is within that margin. Signs are counted likewise. A percentage is null where the mean size is within the margin. Agreement between methods doesn't show that they're right.", "quantities": [{"quantity": "Si 2p3/2 binding energy from the Fermi level, in eV", "methods_and_checks": ["Plane-wave PAW DFT in VASP 6.6.1, as the difference of total energies with and without a core hole, corrected on a surface for the hole's periodic images. Each functional takes the same structure, which r²SCAN+rVV10 in our DFT code relaxed, mostly from a learned potential's proposal. Each element's binding energies are tied to one measured line, so the functionals' agreement on their size shows little, and it's their changes between members that test them. The runs have a frozen core, and on our test molecules r²SCAN's 2p shifts of Al, Si, P and S were on average 6 to 7% larger than all-electron PySCF's, by up to 0.6 eV, and some metals' were off by as large a share or more. A small shift whose initial- and final-state parts nearly cancel can be off by a larger one. A member with unlike atoms of an element gives the sort that its note names. Unless the quantity names an element, that atom can be of another element from one member to the next, as the one that binds comes first. Outside metals each face has its own zero, its vacuum level, so a change of binding energy between faces includes that of their potentials, and spectra wouldn't show it as it stands. Members can differ in their site and coverage, and their own records have the known errors."], "members": [{"member": "bare Mo(110)", "note": "2p3/2 of Si in F3Si, bonded to 3 F, and to Mo of the surface; its sort is unchecked against measurements", "r²SCAN": 101.82, "RPBE": 101.74, "PBEsol": 101.72}, {"member": "Mo(110), with half a layer of O in threefold hollows (2×1)", "note": "2p3/2 of Si in F3Si, bonded to 3 F, and to O of the surface; its sort is unchecked against measurements", "r²SCAN": 104.1, "RPBE": 103.92, "PBEsol": 103.78}, {"member": "bare W(110)", "note": "2p3/2 of Si in F3Si, bonded to 3 F, and to W of the surface; its sort is unchecked against measurements", "r²SCAN": 101.79, "RPBE": 101.73, "PBEsol": 101.72}], "agreement": {"margin": 0.1, "all methods": {"on_each_member's_sign": {"agree": 3, "disagree": 0}, "on_each_pair's_order": {"agree": 2, "disagree": 0, "too_close_to_tell": 1}}, "RPBE against r²SCAN": {"on_each_member's_sign": {"agree": 3, "disagree": 0}, "on_each_pair's_order": {"agree": 2, "disagree": 0, "too_close_to_tell": 1}, "mean_difference": -0.107, "mean_absolute_difference_as_percent_of_the_mean_size": 0.1, "mean_absolute_difference_in_changes_between_members_as_percent_of_their_mean_size": 5.2}, "PBEsol against r²SCAN": {"on_each_member's_sign": {"agree": 3, "disagree": 0}, "on_each_pair's_order": {"agree": 2, "disagree": 0, "too_close_to_tell": 1}, "mean_difference": -0.163, "mean_absolute_difference_as_percent_of_the_mean_size": 0.2, "mean_absolute_difference_in_changes_between_members_as_percent_of_their_mean_size": 10.8}}}, {"quantity": "shift from free SiF4's Si bonded to 4 F, in eV", "methods_and_checks": ["Plane-wave PAW DFT in VASP 6.6.1, as the difference of total energies with and without a core hole, corrected on a surface for the hole's periodic images. Each functional takes the same structure, which r²SCAN+rVV10 in our DFT code relaxed, mostly from a learned potential's proposal. Each element's binding energies are tied to one measured line, so the functionals' agreement on their size shows little, and it's their changes between members that test them. The runs have a frozen core, and on our test molecules r²SCAN's 2p shifts of Al, Si, P and S were on average 6 to 7% larger than all-electron PySCF's, by up to 0.6 eV, and some metals' were off by as large a share or more. A small shift whose initial- and final-state parts nearly cancel can be off by a larger one. A member with unlike atoms of an element gives the sort that its note names. Unless the quantity names an element, that atom can be of another element from one member to the next, as the one that binds comes first. Outside metals each face has its own zero, its vacuum level, so a change of binding energy between faces includes that of their potentials, and spectra wouldn't show it as it stands. Members can differ in their site and coverage, and their own records have the known errors."], "members": [{"member": "bare Mo(110)", "note": "2p3/2 of Si in F3Si, bonded to 3 F, and to Mo of the surface; counted from free SiF4's Si bonded to 4 F; its sort is unchecked against measurements", "r²SCAN": -5.42, "RPBE": -5.36, "PBEsol": -5.13}, {"member": "Mo(110), with half a layer of O in threefold hollows (2×1)", "note": "2p3/2 of Si in F3Si, bonded to 3 F, and to O of the surface; counted from free SiF4's Si bonded to 4 F; its sort is unchecked against measurements", "r²SCAN": -2.68, "RPBE": -2.72, "PBEsol": -2.66}, {"member": "bare W(110)", "note": "2p3/2 of Si in F3Si, bonded to 3 F, and to W of the surface; counted from free SiF4's Si bonded to 4 F; its sort is unchecked against measurements", "r²SCAN": -5.17, "RPBE": -5.13, "PBEsol": -4.96}, {"member": "α-cristobalite SiO₂(101) with 2.4 OSiMe₃ and 2.4 OH per nm²", "note": "2p3/2 of Si in F3Si, bonded to 3 F, and to C of the surface; counted from free SiF4's Si bonded to 4 F; its sort is unchecked against measurements", "r²SCAN": -3.11, "HSE06": -3.14, "PBEsol": -3.06}], "agreement": {"margin": 0.1, "all methods": {"on_each_member's_sign": {"agree": 4, "disagree": 0}, "on_each_pair's_order": {"agree": 6, "disagree": 0}}, "PBEsol against r²SCAN": {"on_each_member's_sign": {"agree": 4, "disagree": 0}, "on_each_pair's_order": {"agree": 6, "disagree": 0}, "mean_difference": 0.142, "mean_absolute_difference_as_percent_of_the_mean_size": 3.5, "mean_absolute_difference_in_changes_between_members_as_percent_of_their_mean_size": 9.4}, "RPBE against r²SCAN": {"on_each_member's_sign": {"agree": 3, "disagree": 0}, "on_each_pair's_order": {"agree": 3, "disagree": 0}, "mean_difference": 0.02, "mean_absolute_difference_as_percent_of_the_mean_size": 1.1, "mean_absolute_difference_in_changes_between_members_as_percent_of_their_mean_size": 3.6}}}, {"quantity": "F 1s binding energy from the Fermi level, in eV", "methods_and_checks": ["Plane-wave PAW DFT in VASP 6.6.1, as the difference of total energies with and without a core hole, corrected on a surface for the hole's periodic images. Each functional takes the same structure, which r²SCAN+rVV10 in our DFT code relaxed, mostly from a learned potential's proposal. Each element's binding energies are tied to one measured line, so the functionals' agreement on their size shows little, and it's their changes between members that test them. The runs have a frozen core, and on our test molecules r²SCAN's 2p shifts of Al, Si, P and S were on average 6 to 7% larger than all-electron PySCF's, by up to 0.6 eV, and some metals' were off by as large a share or more. A small shift whose initial- and final-state parts nearly cancel can be off by a larger one. A member with unlike atoms of an element gives the sort that its note names. Unless the quantity names an element, that atom can be of another element from one member to the next, as the one that binds comes first. Outside metals each face has its own zero, its vacuum level, so a change of binding energy between faces includes that of their potentials, and spectra wouldn't show it as it stands. Members can differ in their site and coverage, and their own records have the known errors."], "members": [{"member": "bare Mo(110)", "note": "1s of F, bonded to 3 Mo of the surface; its sort is unchecked against measurements", "r²SCAN": 684.65, "RPBE": 684.6, "PBEsol": 684.73}, {"member": "Mo(110), with half a layer of O in threefold hollows (2×1)", "note": "1s of F, bonded to 3 Mo of the surface; its sort is unchecked against measurements", "r²SCAN": 684.37, "RPBE": 684.31, "PBEsol": 684.43}, {"member": "bare W(110)", "note": "1s of F, bonded to 2 W of the surface; its sort is unchecked against measurements", "r²SCAN": 684.18, "RPBE": 684.21, "PBEsol": 684.32}], "agreement": {"margin": 0.1, "all methods": {"on_each_member's_sign": {"agree": 3, "disagree": 0}, "on_each_pair's_order": {"agree": 2, "disagree": 0, "too_close_to_tell": 1}}, "RPBE against r²SCAN": {"on_each_member's_sign": {"agree": 3, "disagree": 0}, "on_each_pair's_order": {"agree": 2, "disagree": 0, "too_close_to_tell": 1}, "mean_difference": -0.0267, "mean_absolute_difference_as_percent_of_the_mean_size": 0.0, "mean_absolute_difference_in_changes_between_members_as_percent_of_their_mean_size": 19.1}, "PBEsol against r²SCAN": {"on_each_member's_sign": {"agree": 3, "disagree": 0}, "on_each_pair's_order": {"agree": 3, "disagree": 0}, "mean_difference": 0.0933, "mean_absolute_difference_as_percent_of_the_mean_size": 0.0, "mean_absolute_difference_in_changes_between_members_as_percent_of_their_mean_size": 17.0}}}, {"quantity": "shift from free SiF4's F bonded to Si, in eV", "methods_and_checks": ["Plane-wave PAW DFT in VASP 6.6.1, as the difference of total energies with and without a core hole, corrected on a surface for the hole's periodic images. Each functional takes the same structure, which r²SCAN+rVV10 in our DFT code relaxed, mostly from a learned potential's proposal. Each element's binding energies are tied to one measured line, so the functionals' agreement on their size shows little, and it's their changes between members that test them. The runs have a frozen core, and on our test molecules r²SCAN's 2p shifts of Al, Si, P and S were on average 6 to 7% larger than all-electron PySCF's, by up to 0.6 eV, and some metals' were off by as large a share or more. A small shift whose initial- and final-state parts nearly cancel can be off by a larger one. A member with unlike atoms of an element gives the sort that its note names. Unless the quantity names an element, that atom can be of another element from one member to the next, as the one that binds comes first. Outside metals each face has its own zero, its vacuum level, so a change of binding energy between faces includes that of their potentials, and spectra wouldn't show it as it stands. Members can differ in their site and coverage, and their own records have the known errors."], "members": [{"member": "bare Mo(110)", "note": "1s of F, bonded to 3 Mo of the surface; counted from free SiF4's F bonded to Si; its sort is unchecked against measurements", "r²SCAN": -5.29, "RPBE": -5.3, "PBEsol": -5.05}, {"member": "Mo(110), with half a layer of O in threefold hollows (2×1)", "note": "1s of F, bonded to 3 Mo of the surface; counted from free SiF4's F bonded to Si; its sort is unchecked against measurements", "r²SCAN": -5.1, "RPBE": -5.13, "PBEsol": -4.94}, {"member": "bare W(110)", "note": "1s of F, bonded to 2 W of the surface; counted from free SiF4's F bonded to Si; its sort is unchecked against measurements", "r²SCAN": -5.47, "RPBE": -5.45, "PBEsol": -5.29}, {"member": "α-cristobalite SiO₂(101) with 2.4 OSiMe₃ and 2.4 OH per nm²", "note": "1s of F, bonded to Si of the surface; counted from free SiF4's F bonded to Si; its sort is unchecked against measurements", "r²SCAN": -2.91, "HSE06": -3.0, "PBEsol": -2.97}], "agreement": {"margin": 0.1, "all methods": {"on_each_member's_sign": {"agree": 4, "disagree": 0}, "on_each_pair's_order": {"agree": 6, "disagree": 0}}, "PBEsol against r²SCAN": {"on_each_member's_sign": {"agree": 4, "disagree": 0}, "on_each_pair's_order": {"agree": 6, "disagree": 0}, "mean_difference": 0.13, "mean_absolute_difference_as_percent_of_the_mean_size": 3.4, "mean_absolute_difference_in_changes_between_members_as_percent_of_their_mean_size": 11.7}, "RPBE against r²SCAN": {"on_each_member's_sign": {"agree": 3, "disagree": 0}, "on_each_pair's_order": {"agree": 3, "disagree": 0}, "mean_difference": -0.00667, "mean_absolute_difference_as_percent_of_the_mean_size": 0.4, "mean_absolute_difference_in_changes_between_members_as_percent_of_their_mean_size": 13.5}}}, {"quantity": "shift from the substrate's own line, of a surface atom that the species has changed, in eV", "methods_and_checks": ["Plane-wave PAW DFT in VASP 6.6.1, as the difference of total energies with and without a core hole, corrected on a surface for the hole's periodic images. Each functional takes the same structure, which r²SCAN+rVV10 in our DFT code relaxed, mostly from a learned potential's proposal. Each element's binding energies are tied to one measured line, so the functionals' agreement on their size shows little, and it's their changes between members that test them. The runs have a frozen core, and on our test molecules r²SCAN's 2p shifts of Al, Si, P and S were on average 6 to 7% larger than all-electron PySCF's, by up to 0.6 eV, and some metals' were off by as large a share or more. A small shift whose initial- and final-state parts nearly cancel can be off by a larger one. A member with unlike atoms of an element gives the sort that its note names. Unless the quantity names an element, that atom can be of another element from one member to the next, as the one that binds comes first. Outside metals each face has its own zero, its vacuum level, so a change of binding energy between faces includes that of their potentials, and spectra wouldn't show it as it stands. Members can differ in their site and coverage, and their own records have the known errors."], "members": [{"member": "bare Mo(110)", "note": "3d5/2 of surface Mo bonded to 10 Mo, and to F of the species; its sort is unchecked against measurements", "r²SCAN": -0.05, "RPBE": -0.08, "PBEsol": -0.07}, {"member": "Mo(110), with half a layer of O in threefold hollows (2×1)", "note": "3d5/2 of surface Mo bonded to O and 10 Mo, and to F of the species; its sort is unchecked against measurements", "r²SCAN": 0.16, "RPBE": 0.14, "PBEsol": 0.15}, {"member": "bare W(110)", "note": "4f7/2 of surface W bonded to 10 W, and to F of the species; its sort is unchecked against measurements", "r²SCAN": -0.03, "RPBE": -0.02, "PBEsol": -0.01}, {"member": "α-cristobalite SiO₂(101) with 2.4 OSiMe₃ and 2.4 OH per nm²", "note": "2p3/2 of surface Si bonded to O and 2 C, and to F of the species; its sort is unchecked against measurements", "r²SCAN": -0.51, "HSE06": -0.51, "PBEsol": -0.4}], "agreement": {"margin": 0.1, "all methods": {"on_each_member's_sign": {"agree": 2, "disagree": 0, "too_close_to_tell": 2}, "on_each_pair's_order": {"agree": 5, "disagree": 0, "too_close_to_tell": 1}}, "PBEsol against r²SCAN": {"on_each_member's_sign": {"agree": 2, "disagree": 0, "too_close_to_tell": 2}, "on_each_pair's_order": {"agree": 5, "disagree": 0, "too_close_to_tell": 1}, "mean_difference": 0.025, "mean_absolute_difference_as_percent_of_the_mean_size": 21.3, "mean_absolute_difference_in_changes_between_members_as_percent_of_their_mean_size": 20.7}, "RPBE against r²SCAN": {"on_each_member's_sign": {"agree": 1, "disagree": 0, "too_close_to_tell": 2}, "on_each_pair's_order": {"agree": 2, "disagree": 0, "too_close_to_tell": 1}, "mean_difference": -0.0133, "mean_absolute_difference_as_percent_of_the_mean_size": null, "mean_absolute_difference_in_changes_between_members_as_percent_of_their_mean_size": 19.0}}}]}